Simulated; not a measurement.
{"formula": "Ag2CdSiO4", "space_group": "I-4", "property": "elastic stiffness", "method": {"name": "r²SCAN, from the stresses under strains of about 1% with the atoms relaxed, at 0 K", "program": "dft", "known_error": "In our tests of r²SCAN on semiconductors and insulators without moments, the bulk modulus was typically 6% from the measured one (167 crystals), and the shear modulus 4%, mostly too high (57)."}, "notes": ["The constants are the independent ones, in Voigt's notation, with x along a and y in the plane of a and b.", "The first three moduli are a polycrystal's, as Hill's means of Reuss's and Voigt's bounds, and they give the sound speeds and the Debye temperature. The hydrostatic bulk modulus is a single crystal's, in the limit of zero pressure. The minimum conductivity is Cahill's estimate of what vibrations alone would carry in the same solid fully disordered, at high temperature, and isn't the crystal's.", "An elastically stable crystal can still have unstable vibrations.", "The remaining notes are on the crystal's structure and ground state.", "r²SCAN puts Cu's and Ag's filled d levels too high, so such a compound's gap is typically 0.8 to 1.5 eV too narrow, and can close."], "values": {"bulk_modulus_GPa": 102, "shear_modulus_GPa": 17.3, "young_modulus_GPa": 49.2, "poisson_ratio": 0.42, "elastically_stable": true, "elastic_constants_GPa": {"C11": 162, "C12": 107, "C13": 73.9, "C33": 116, "C44": 15.4, "C66": 7.1, "C16": 0.9}, "density_g_per_cm3": 6.56, "hydrostatic_bulk_modulus_GPa": 98.7, "bulk_modulus_bounds_GPa": [98.7, 105], "shear_modulus_bounds_GPa": [14.8, 19.9], "universal_anisotropy_index": 1.8, "bulk_over_shear_modulus": 5.89, "young_moduli_along_x_y_z_GPa": [82.8, 82.8, 75.4], "linear_compressibilities_along_x_y_z_per_TPa": [2.08, 2.08, 5.97], "longitudinal_sound_speed_km_per_s": 4.37, "transverse_sound_speed_km_per_s": 1.62, "mean_sound_speed_km_per_s": 1.84, "debye_temperature_K": 232, "minimum_lattice_thermal_conductivity_W_per_m_K": 0.76}, "structure": {"cell": {"a": 5.837, "c": 6.243}, "sites": [["Ag", "2a", 0, 0, 0], ["Ag", "2c", 0, 0.5, 0.25], ["Cd", "2b", 0, 0, 0.5], ["Si", "2d", 0, 0.5, 0.75], ["O", "8g", 0.1512, 0.3277, 0.5978]], "relaxed_in": "r²SCAN", "starting_structure": "a calculated one from the Alexandria database"}, "ground_state": {"method": "r²SCAN", "program": "dft", "energy_above_hull_meV_per_atom": 73, "magnetic_order": "none"}, "run_times": {"this_property": ["r²SCAN relaxation in a fixed cell for the elastic constants (8 atoms, 13×13×13 k-mesh, 6 steps): 30 s on one H100 GPU.", "r²SCAN relaxation in a fixed cell for the elastic constants, 3 runs (8 atoms, 13×13×13 k-mesh): from 1.9 min (6 steps) to 5.8 min (9 steps) on 16 vCPUs (AMD EPYC), summing to 12 min.", "r²SCAN relaxation in a fixed cell for the elastic constants (8 atoms, 13×13×13 k-mesh, 2 steps): 76 s on 4 vCPUs (Intel Xeon 6975P-C).", "r²SCAN single point for the elastic constants (8 atoms, 13×13×13 k-mesh): 22 s on 4 vCPUs (AMD EPYC 9R45).", "Together these used 3.3 vCPU-hours and 30 s of an H100."]}}